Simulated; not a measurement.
{"conductor": "Al3Sc (L12)", "boundary": "Σ5 (210)[001] symmetric tilt boundary", "disorientation_deg": 36.9, "guest": "Ta in place of Al", "series": ["The resistance that guests add to the Σ5 (210)[001] symmetric tilt boundary of Al3Sc (L12)", "The resistance that Ta adds to conductors' grain boundaries"], "method": "Landauer transmission at zero bias between two semi-infinite perfect crystals, from plane-wave PAW DFT in our DFT code, in r²SCAN, PBEsol and LAK (the meta-GGA of Lebeda, Aschebrock and Kümmel), all on one structure. The junction's potential comes from a slab of 106 atoms, with about 15 Å or more of each crystal, k-points that span 38 Å or more, a Gaussian smearing of 0.1 eV and no search for lower electronic states. Each crystal's potential comes from a bulk run of its own. The plane waves fade out smoothly around 330 eV in r²SCAN, 300 eV in PBEsol and 570 eV in LAK. The conductance per area, G, is averaged over the electrons' energies at 300 K, with the atoms at rest, and is summed over 964 inequivalent k-points in r²SCAN, which the program refined. With G₁ and G₂ the perfect crystals' ballistic conductances, the specific resistance is 1/G − (1/G₁ + 1/G₂)/2, a formula that takes the arriving electrons' directions to be randomised. 1 fΩ m² is 10⁻¹⁵ Ω m². Those sizes and methods are of the cell with 2.68 guests per nm². The clean boundary has the same cutoffs, in its own repeat.", "structure_found_by": "The clean boundary is flat, ordered and at 0 K. 1,721 trials on interatomic potentials, ranked by the learned potential PET-MAD, proposed its forms, at the crystal's own composition. r²SCAN relaxed the best in a periodic bicrystal, whose boundaries are about 13 Å apart, and this is the lowest that ended soundly, or the simplest that ties with it. It was then set between two perfect crystals at r²SCAN's lattice, which were held at the offset of that bicrystal's grains, and r²SCAN relaxed the 20 Å between them again, in a slab with about 7 Å or more of each. At 0.89 guests per nm², a learned potential proposed the guest's sites, r²SCAN relaxed 6 of them, and the lowest sound one was taken. Each denser cell starts from that site in a smaller repeat, with no new search, so it needn't be the lowest form at its coverage, and whether it would form wasn't calculated. Every cell was relaxed as a bicrystal with guests at one of its two boundaries, whose grains could part and slide, and then between perfect crystals as the clean one was. The guests are an ordered array, and not a random one. The dilute guest had no moment over 0.1 μB, so no cell has spin.", "tests": "On 15 ordered grain boundaries in 11 conductors, 25 Å of each crystal in the slab changed the resistance by at most 0.5%. Relaxing a region about 10 Å thicker around each of those boundaries changed its resistance by at most 2%. As a second code, SIESTA with TBtrans repeated 200 of our smaller ordered boundaries in PBEsol, on the same structures and by the same formula. Of those, 95 had a guest, and 183 were drawn at random. It gave no result on 2 more. Our DFT code's whole resistance differed from SIESTA's by a median 1.3%, and by at most 20%. In seven null tests, in which the guest was the host's own atom in a shaken supercell, the resistance came within 1.5% of the clean boundary's, and our margin for a real change is twice that. Without the refined run, what the guests add in the main method moved by a median 0.2% of the clean boundary's resistance, and by at most 3%, in 51 cells of 19 cases. A null test at copper's coherent twin was then 3.6% off, so without that run the margin is 7% at a boundary that reflects under a tenth.", "lab_check": "We found no usable measurement of what a known amount of an impurity adds to a boundary's resistance. On elemental metals' clean boundaries this method missed its lab check, as in earlier studies, since real polycrystals resisted up to several times as much.", "the_dilute_site": {"about": "In r²SCAN, PBEsol and RPBE, on r²SCAN's structures, scaled to each method's lattice, at a fixed length and at 0 K. A negative energy favours the boundary over the guest's lowest such site in the bulk. In 20 tests, twice the area moved such an energy by about 0.04 eV on average (3 to 6% of the mean size), and by 0.2 eV at most. The lab check above isn't of these energies.", "sort": "in place of Al", "distance_from_the_boundary's_plane_A": 2.02, "segregation_energy_eV": {"r²SCAN": -0.75, "PBEsol": -0.68, "RPBE": -0.65}}, "by_coverage": [{"guests_per_nm2": 0.89, "guests'_spacing_along_their_rows_and_between_those_A": [9.1, 12.3], "doubts": ["Some of these results are doubtful; see the notes after them."], "results": {"r²SCAN": {"specific_resistance_fOhm_m2": 2.13, "conductance_per_fOhm_m2": 0.2586, "perfect_crystal's_ballistic_conductance_per_fOhm_m2": 0.576, "percent_of_channels_reflected": 55.1, "program's_estimate_of_the_k_sum's_error_in_the_conductance_percent": 0.9}, "PBEsol": {"specific_resistance_fOhm_m2": 2.08, "conductance_per_fOhm_m2": 0.2629, "perfect_crystal's_ballistic_conductance_per_fOhm_m2": 0.579, "percent_of_channels_reflected": 54.6, "program's_estimate_of_the_k_sum's_error_in_the_conductance_percent": 0.8}, "LAK": {"specific_resistance_fOhm_m2": 2.15, "conductance_per_fOhm_m2": 0.257, "perfect_crystal's_ballistic_conductance_per_fOhm_m2": 0.575, "percent_of_channels_reflected": 55.3, "program's_estimate_of_the_k_sum's_error_in_the_conductance_percent": 0.8}}, "clean_boundary's_specific_resistance_fOhm_m2": {"r²SCAN": 1.54, "PBEsol": 1.48, "LAK": 1.56}, "added_resistance_fOhm_m2": {"r²SCAN": 0.59, "PBEsol": 0.6, "LAK": 0.59}, "added_as_percent_of_the_clean": {"r²SCAN": 39, "PBEsol": 40, "LAK": 38}, "agreement": "All 3 methods with a value have it raise the resistance, by 38% to 40%.", "in_r²SCAN": {"guest's_neighbours_within_1.25_times_its_shortest_bonds_A": {"Al": [2.71, 2.71, 2.73, 2.73, 2.78, 2.78, 2.86, 2.86], "Sc": [2.96, 2.99, 3.18, 3.23]}, "widening_over_the_clean_boundary_A": 0.01, "grains'_slide_from_the_start_A": 0.03, "largest_change_in_a_distance_under_3.5_A_from_the_start_A": 0.03, "guest's_Bader_charge_e": "left out, as the program doubted its basins"}, "notes_on_the_results": {"doubts": ["In r²SCAN and PBEsol and LAK this cell or the clean one lacks the second, refined self-consistent run, so their difference is less sure."]}}, {"guests_per_nm2": 2.68, "guests'_spacing_along_their_rows_and_between_those_A": [4.1, 9.1], "doubts": ["Some of these results are doubtful; see the notes after them."], "results": {"r²SCAN": {"specific_resistance_fOhm_m2": 2.69, "conductance_per_fOhm_m2": 0.2261, "perfect_crystal's_ballistic_conductance_per_fOhm_m2": 0.576, "percent_of_channels_reflected": 60.7, "program's_estimate_of_the_k_sum's_error_in_the_conductance_percent": 0.7}, "PBEsol": {"specific_resistance_fOhm_m2": 2.65, "conductance_per_fOhm_m2": 0.2282, "perfect_crystal's_ballistic_conductance_per_fOhm_m2": 0.579, "percent_of_channels_reflected": 60.6, "program's_estimate_of_the_k_sum's_error_in_the_conductance_percent": 0.7}, "LAK": {"specific_resistance_fOhm_m2": 2.69, "conductance_per_fOhm_m2": 0.2255, "perfect_crystal's_ballistic_conductance_per_fOhm_m2": 0.574, "percent_of_channels_reflected": 60.7, "program's_estimate_of_the_k_sum's_error_in_the_conductance_percent": 0.7}}, "clean_boundary's_specific_resistance_fOhm_m2": {"r²SCAN": 1.54, "PBEsol": 1.48, "LAK": 1.56}, "added_resistance_fOhm_m2": {"r²SCAN": 1.15, "PBEsol": 1.17, "LAK": 1.13}, "added_as_percent_of_the_clean": {"r²SCAN": 75, "PBEsol": 79, "LAK": 72}, "agreement": "All 3 methods with a value have it raise the resistance, by 72% to 79%.", "in_r²SCAN": {"guest's_neighbours_within_1.25_times_its_shortest_bonds_A": {"Al": [2.75, 2.75, 2.81, 2.81, 2.81, 2.81, 2.89, 2.89], "Sc": [2.98, 2.99, 3.19, 3.27]}, "widening_over_the_clean_boundary_A": 0.09, "grains'_slide_from_the_start_A": 0.09, "largest_change_in_a_distance_under_3.5_A_from_the_start_A": 0.12, "guest's_Bader_charge_e": "left out, as the program doubted its basins"}, "notes_on_the_results": {"doubts": ["In r²SCAN and PBEsol and LAK this cell or the clean one lacks the second, refined self-consistent run, so their difference is less sure."]}}], "the_boundary": {"about": "In r²SCAN, for the clean boundary in the periodic bicrystal. A bond joins unlike atoms within 3.61 Å. An atom is disturbed if its neighbours lie, as a root mean square, over a tenth of the shortest bond from their places in either grain.", "lattice_constants_A": [4.087, 4.087, 4.087], "energy_J_m2": 0.9, "excess_volume_A3_per_A2": 0.41, "repeat's_area_A2": 37.3, "the_boundary's_plane_is": "a glide plane", "disturbed_atoms_per_nm2": 26.8, "net_bonds_missing_per_nm2": 0.0, "shortest_distances_A": {"bicrystal": {"Al–Al": 2.56, "Al–Sc": 2.85, "Sc–Sc": 4.0}, "bulk": {"Al–Al": 2.89, "Al–Sc": 2.89, "Sc–Sc": 4.09}}}, "structure_at_2.68_guests_per_nm2": {"guest's_place_among_the_atoms_between_counted_from_0": 17, "repeat_in_the_plane_A": [[4.0866, 0.0, 0.0], [0.0, 9.1379, 0.0]], "lower_crystal": {"fills_the_heights_below_A": 3.403, "vectors_A": [[4.0866, 0.0, 0.0], [0.0, 9.1379, 0.0], [0.0, -3.6552, 1.8276]], "atoms_A": [["Sc", 0.001, 1.375, 4.774], ["Al", 2.044, -0.452, 5.688], ["Al", 2.044, 2.289, 6.601], ["Al", 0.001, 0.462, 7.515]]}, "atoms_between_A": [["Al", 0.001, 7.771, 3.867], ["Al", 2.044, 3.208, 3.871], ["Al", 2.044, 5.954, 4.785], ["Sc", 0.001, 1.38, 4.78], ["Al", 0.001, 4.131, 5.689], ["Al", 2.045, 8.679, 5.673], ["Al", 2.045, 2.292, 6.608], ["Sc", 0.001, 6.864, 6.641], ["Al", 0.001, 0.468, 7.521], ["Al", 2.045, 5.051, 7.562], ["Sc", 0.001, 3.219, 8.37], ["Al", 2.045, 7.824, 8.422], ["Al", 2.045, 1.442, 9.395], ["Al", 0.002, 5.884, 9.425], ["Sc", 0.002, 8.657, 10.277], ["Al", 2.045, 4.09, 10.376], ["Al", 2.045, 6.781, 10.98], ["Ta", 0.002, 2.354, 11.219], ["Al", 2.045, 0.673, 11.984], ["Sc", 0.002, 5.3, 12.455], ["Al", 2.046, 3.102, 12.992], ["Al", 2.046, 7.68, 13.446], ["Sc", 0.002, 0.799, 14.095], ["Al", 2.045, 5.2, 14.528], ["Al", 0.002, 6.954, 15.164], ["Al", 2.046, 2.328, 15.508], ["Al", 2.046, 8.786, 16.108], ["Sc", 0.002, 4.215, 16.255], ["Al", 0.002, 1.448, 17.082], ["Al", 2.046, 6.047, 17.134], ["Sc", 0.003, 7.858, 17.997], ["Al", 2.046, 3.3, 18.072], ["Al", 2.046, 0.55, 18.921], ["Al", 0.003, 5.13, 18.959], ["Al", 2.046, 6.968, 19.862], ["Sc", 0.003, 2.373, 19.864], ["Al", 0.003, 8.779, 20.761], ["Al", 2.046, 4.207, 20.797], ["Al", 2.046, 1.464, 21.691], ["Sc", 0.003, 6.04, 21.694], ["Al", 0.003, 3.293, 22.61], ["Al", 2.046, 7.869, 22.592]], "upper_crystal": {"fills_the_heights_above_A": 23.067, "vectors_A": [[-4.0866, 0.0, 0.0], [0.0, -9.1379, 0.0], [0.0, 3.6552, 1.8276]], "atoms_A": [["Sc", 4.09, 7.866, 18.042], ["Al", 2.046, 9.694, 18.955], ["Al", 2.046, 6.953, 19.869], ["Al", 4.09, 8.78, 20.783]]}}, "run_times": ["r²SCAN relaxation between two leads, in our DFT code (74 atoms): 8 s on one H200.", "r²SCAN relaxation of a bicrystal and its third vector, in our DFT code (168 atoms): 88 s on 32 vCPUs (Intel Xeon).", "r²SCAN relaxation of a bicrystal and its third vector, in our DFT code (168 atoms): 9 s on one H200.", "r²SCAN relaxation between two leads, in our DFT code, 2 runs (74 to 222 atoms): 10 to 19 s each on one H100.", "r²SCAN transmission in our DFT code, 2 runs (106 to 318 atoms): 112 to 288 s each on one H100.", "PBEsol transmission in our DFT code, 2 runs (106 to 318 atoms): 82 to 297 s each on one H100.", "LAK transmission in our DFT code, 2 runs (106 to 318 atoms): 108 to 458 s each on one H100.", "r²SCAN transmission in our DFT code (106 atoms): 943 s on 32 vCPUs (Intel Xeon).", "PBEsol transmission in our DFT code (106 atoms): 257 s on 32 vCPUs (AMD EPYC).", "LAK transmission in our DFT code (106 atoms): 768 s on 32 vCPUs (AMD EPYC).", "r²SCAN relaxation of a bicrystal and its third vector, in our DFT code, 2 runs (56 atoms): 24 to 122 s each on 16 vCPUs (AMD EPYC, Intel Xeon)."]}